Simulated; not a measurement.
{"formula": "SrCaLa2Co", "space_group": "P4/mmm", "property": "magnetic ground state among collinear orders", "method": {"name": "r²SCAN", "program": "dft", "known_error": "On metals of V to Ni other than oxides and halides in our tests, it told rightly whether a magnet has a net moment or is an antiferromagnet in 82 of 96, made strong magnets' net moments 14% too large on average, and gave moments to 13 of 22 that have no magnetic order. Its competing phases and elements may have used any of our builds. Put on one zero, their energies agreed within 0.13 meV per atom in nine of ten, but about one magnetic run in fifty ended in another state."}, "notes": ["r²SCAN puts the magnetic metals Cr, Fe and Co too low in energy beside many of their compounds, so one that has been made can seem unstable, most of all where that element is among its competing phases."], "structure": {"cell": {"a": 5.436, "c": 6.02}, "sites": [["Sr", "1a", 0, 0, 0], ["Ca", "1c", 0.5, 0.5, 0], ["La", "2e", 0, 0.5, 0.5], ["Co", "1d", 0.5, 0.5, 0.5]], "relaxed_in": "r²SCAN", "starting_structure": "a calculated one from the Alexandria database"}, "values": {"magnetic_order": "none", "kind_of_order_is_decided_in_this_method": true, "net_moment_μB_per_formula_unit": 0.0}, "ground_state": {"method": "r²SCAN", "program": "dft", "energy_above_hull_meV_per_atom": 93}, "notes_on_the_results": {"notes": ["No lower state came from starting with parallel or opposed spins."]}}